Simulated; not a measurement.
{"formula": "Fr2ZnGe", "space_group": "Cmcm", "property": "refractive index and optical absorption", "method": {"name": "r²SCAN by independent particles, moved to HSE06's gap, without excitons, local fields, phonons or spin–orbit coupling", "program": "dft", "known_error": "In our tests on 54 crystals with direct gaps over 1.2 eV, it missed the refractive index measured below the gap by 3% on average, while Abbe numbers were about a quarter too high, and absorption near the edge was often only half the measured."}, "notes": ["The remaining notes are on the crystal's structure and ground state.", "Nearly all the compounds of Fr from which the hull is built are copies of like elements' compounds, so a missing competing phase is likelier than usual."], "caution": "The crystal's structure or ground state is in some doubt; see the notes after the results.", "values": {"refractive_index_at_long_wavelengths": 3.23, "electronic_permittivity": 10.5, "refractive_index_at_589_nm": 3.68, "refractive_index_at_589_nm_by_polarisation": {"along a": 3.17, "along b": 3.98, "along c": 3.88}, "birefringence_at_long_wavelengths": 0.581, "birefringence_at_589_nm": 0.813, "abbe_number": null, "onset_of_direct_absorption_at_1_per_μm_eV": 0.97, "onset_above_band_gap_eV": 0.61, "onset_of_direct_absorption_at_10_per_μm_eV": 1.25, "direct_absorption_at_589_nm_per_μm": 43, "efficiency_of_an_ideal_solar_cell_0.5_μm_thick_by_direct_absorption_percent": 5.6}, "structure": {"cell": {"a": 11.947, "b": 7.991, "c": 6.844}, "sites": [["Fr", "8g", 0.1666, 0.3455, 0.25], ["Zn", "4a", 0, 0, 0], ["Ge", "4c", 0, 0.7888, 0.25]], "relaxed_in": "r²SCAN", "starting_structure": "a guess, made by putting other elements into another crystal's structure, with its cell estimated from like compounds, by learned potentials and a fit to DFT's volumes"}, "ground_state": {"method": "r²SCAN", "program": "dft", "energy_above_hull_meV_per_atom": 0, "magnetic_order": "none"}, "notes_on_the_results": {"notes": ["Every transition is moved up by 0.02 eV, which makes the least direct gap 0.36 eV, as in HSE06. That is also its band gap.", "The transition across r²SCAN's least direct gap, at Γ, is forbidden or nearly so: its Kane energy 2|p|²/m is under 0.01 eV. The first transition at that point whose mean Kane energy is 1 eV or more lies 0.78 eV higher.", "Direct absorption that is under 1 per μm, but can still matter in a thick piece, begins at the least direct gap of 0.36 eV.", "Some polarisation reaches 1 per μm at 0.77 eV, and at 1.16 eV all of them do, a spread of 0.39 eV. By axis, it is first reached at 0.77 eV along a, 1.16 eV along b and 1.11 eV along c.", "Up to 7 eV, the mean ε₂, smoothed by 0.1 eV, has peaks of 14 at 2.2 eV and 6.5 at 3.8 eV.", "Light of 589 nm lies above the direct gap, so the index there is the real part of a complex one, which we haven't tested and which can change fast with the wavelength. The mean index doesn't rise from 656 nm to 486, where it is 3.74 and 2.80, so it has no Abbe number.", "Sunlight (AM1.5G) offers 67.5 mA/cm² above the band gap of 0.36 eV, of which a film 500 nm thick on a mirror, with no reflection at its front, absorbs 51.5. With only the radiative loss of a perfect absorber with that gap, a film's efficiency would be 5.6%.", "The onsets share the error of HSE06's gap. In our tests on 27 semiconductors to which it gave under 1 eV, HSE06 missed the measured gap by 0.2 eV on average.", "The remaining notes are on the crystal's structure and ground state.", "In r²SCAN, a gap as narrow as this crystal's is often half the real one, or less."]}, "run_times": {"this_property": ["HSE06 single point with band energies (8 atoms, 60 k-points, bands at 5 k-points): 22 s on 32 vCPUs (AMD EPYC).", "r²SCAN single point with independent-particle optics, 2 runs (8 atoms, 5×5×5 k-mesh): 17 s (1 k-point for the optics, 12 empty bands) and 4.3 min (55 empty bands, k·p interpolation between the k-points) on 4 vCPUs (AMD EPYC).", "Together these used 30 vCPU-minutes."]}}